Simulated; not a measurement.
{"formula": "ZnTa2O6", "space_group": "P321", "property": "band gap", "method": {"name": "HSE06, without phonons or spin–orbit coupling, but for the values that name the coupling", "program": "dft"}, "notes": ["HSE06's band edges were sought on its k-mesh, at points where the ground state's bands lie at or near their edges, and where its own levels pointed to a narrower gap. So a place that symmetry doesn't fix is usually taken from those bands, and is only rough.", "The change that spin–orbit coupling makes to the gap is from HSE06 made self-consistent with it.", "Coordinates of k are in the reciprocal axes of the conventional cell."], "structure": {"cell": {"a": 8.702, "c": 4.572}, "sites": [["Zn", "1a", 0, 0, 0], ["Zn", "2d", "1/3", "2/3", 0.4902], ["Ta", "3e", 0.6371, 0, 0], ["Ta", "3f", 0.3027, 0, 0.5], ["O", "6g", 0.0995, 0.541, 0.7392], ["O", "6g", 0.111, 0.8786, 0.7624], ["O", "6g", 0.2105, 0.7805, 0.2557]], "relaxed_in": "r²SCAN", "starting_structure": "a calculated one from the Alexandria database"}, "values": {"band_gap_eV": 4.8, "gap_type": "indirect", "valence_top_at": "near k = (0, 0, 0.25)", "conduction_bottom_at": "K", "least_direct_gap_eV": 4.94, "least_direct_gap_at": "K", "band_gap_with_spin_orbit_eV": 4.78, "least_direct_gap_with_spin_orbit_eV": 4.91}, "measured": ["Measured on ZnTa2O6 (Pbcn): band gap 4.36 eV."], "ground_state": {"method": "r²SCAN", "program": "dft", "energy_above_hull_meV_per_atom": 17, "band_gap_eV": 3.64, "band_gap_with_spin_orbit_eV": 3.6, "magnetic_order": "none"}, "notes_on_the_results": {"notes": ["The remaining notes are on the crystal's structure and ground state.", "The crystal lies 17 meV per atom above another structure of this formula, a measured one (COD 2002311) in space group Pbcn."], "on_the_method": {"known_error": "In our tests on 35 oxides of early transition metals to which it gave over 4 eV, HSE06's gap was always wider than the measured one, mostly an edge of absorption, by 1.0 eV on average."}}, "run_times": {"this_property": ["HSE06 single point with band energies, 2 runs (27 atoms): 47 s (16 k-points, bands at 2 k-points) and 63 s (36 k-points, bands at 4 k-points) on 16 vCPUs (AMD EPYC).", "HSE06+SOC single point with band energies (27 atoms, 16 k-points, bands at 2 k-points): 3.6 min on 32 vCPUs (AMD EPYC).", "Together these used 2.4 vCPU-hours."]}}